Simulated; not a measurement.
{"formula": "PbLa2I2", "space_group": "P-3m1", "property": "refractive index and optical absorption", "method": {"name": "r²SCAN+rVV10 by independent particles, moved to HSE06's gap, without excitons, local fields, phonons or spin–orbit coupling", "program": "dft", "known_error": "In our test on PbTe, whose gap spin–orbit coupling nearly closes, this method falsely made it a solar cell of 28% efficiency."}, "notes": ["Local fields would lower the index and the absorption most for light polarised perpendicular to its layers. In our tests on four layered semiconductors, that index less the one within the layers was 0.2 to 0.6 too high, so a large birefringence may be half the real one, and a small one many times too small or of the wrong sign. If p, d or f levels of Pb and I form a band edge, spin–orbit coupling mixes them, which can brighten a weak or forbidden transition, though not one that parity forbids, and can shrink the spread between polarisations. r²SCAN+rVV10 misplaces the f levels of La, so the transitions from or to them are unreliable.", "The onsets share the error of HSE06's gap. In our tests on ten halides of Tl or Pb, HSE06 without spin–orbit coupling missed the measured gap by 0.3 eV on average, either way.", "In our tests on five halides of Tl or Pb, HSE06's gap with the coupling was 0.4 to 1.0 eV narrower than the measured one.", "The remaining notes are on the crystal's structure and ground state.", "The ground state's two gaps alone don't show whether spin–orbit coupling has inverted the bands.", "Without spin–orbit coupling, the gap in r²SCAN+rVV10 of a compound of Pb, Bi or Po can be far wider than the real one, as it is in PbTe and Bi₂Te₃.", "With spin–orbit coupling a gap in r²SCAN+rVV10 is usually too narrow, unless the bands are inverted, so it needn't be nearer the real one than the gap without."], "caution": "Some of these results are doubtful; see the notes after them.", "values": {"refractive_index_at_long_wavelengths": 3.5, "electronic_permittivity": 12.3, "refractive_index_at_589_nm": 2.49, "refractive_index_at_589_nm_by_polarisation": {"across c": 2.04, "along c": 3.2}, "birefringence_at_long_wavelengths": 0.782, "birefringence_at_589_nm": 1.154, "abbe_number": null, "onset_of_direct_absorption_at_1_per_μm_eV": 0.7, "onset_above_band_gap_eV": 0.25, "onset_of_direct_absorption_at_10_per_μm_eV": 0.83, "direct_absorption_at_589_nm_per_μm": 21, "efficiency_of_an_ideal_solar_cell_0.5_μm_thick_by_direct_absorption_percent": 11.1}, "structure": {"cell": {"a": 4.645, "c": 10.861}, "sites": [["Pb", "1a", 0, 0, 0], ["La", "2d", "1/3", "2/3", 0.1666], ["I", "2d", "1/3", "2/3", 0.6537]], "relaxed_in": "r²SCAN+rVV10", "starting_structure": "a calculated one from the Open Quantum Materials Database"}, "ground_state": {"method": "r²SCAN+rVV10", "program": "dft", "energy_above_hull_meV_per_atom": 0, "magnetic_order": "none"}, "notes_on_the_results": {"notes": ["Spin–orbit coupling takes much of HSE06's gap, so this spectrum, which lacks it, may be far from the real one.", "Every transition is moved up by 0.14 eV, which makes the least direct gap 0.70 eV, as in HSE06. The band gap in HSE06 is 0.45 eV, and without phonons nothing is absorbed between the two.", "The transition across r²SCAN+rVV10's least direct gap, at M, is weak: its Kane energy 2|p|²/m is 0.98 eV, as a mean over polarisations (1.5 across c and 0.00 along c). No transition at that point up to 3.0 eV higher has a mean Kane energy of 1 eV.", "Some polarisation reaches 1 per μm at 0.70 eV, and at 1.12 eV all of them do, a spread of 0.42 eV. By axis, it is first reached at 0.70 eV across c and 1.12 eV along c.", "Up to 8 eV, the mean ε₂, smoothed by 0.1 eV, has peaks of 11 at 0.9 eV, 5.8 at 2.6 eV, 7.7 at 4.3 eV and 8.8 at 5.4 eV.", "Light of 589 nm lies above the direct gap, so the index there is the real part of a complex one, which we haven't tested and which can change fast with the wavelength. The mean index rises by 0.1189 from 656 to 486 nm, for an Abbe number of 12.5, which doesn't count, since the crystal absorbs at or near those wavelengths.", "Sunlight (AM1.5G) offers 66.8 mA/cm² above the band gap of 0.45 eV, of which a film 500 nm thick on a mirror, with no reflection at its front, absorbs 60.3 by direct transitions. With only the radiative loss of a perfect absorber with that gap, a film's efficiency would be 11.1%.", "Where absorption is strong near so narrow a direct gap, a small error in that gap changes the index greatly, even at long wavelengths. So the index, the permittivity and any birefringence may be far off.", "Spin–orbit coupling, which is left out, narrows the least direct gap by 0.15 eV, and may move the onsets by as much. A solar cell's efficiency could be far from this one.", "Spin–orbit coupling may invert these bands, which would make this spectrum's edge false."]}, "run_times": {"this_property": ["HSE06 single point (5 atoms, 72 k-points): 12 s on 16 vCPUs (AMD EPYC).", "r²SCAN+rVV10 single point with independent-particle optics (5 atoms, 243 k-points, 94 bands, k·p interpolation between the k-points): 26 s on 4 vCPUs (AMD EPYC).", "r²SCAN+rVV10 single point with independent-particle optics (5 atoms, 243 k-points, 1 k-point for the optics, 34 empty bands): 14 s on 4 vCPUs (AMD EPYC).", "Together these used 5.9 vCPU-minutes."]}}